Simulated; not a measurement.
{"series": "Ions by the loss of H from InH(NMe2)ₙ, in the gas", "what_changes": "the number of NMe2 ligands, n", "about": "These values are gathered from the members' own records, and the series may have further members that aren't given here. A pair of members is compared in the methods that have both. The methods disagree on it if two put it in opposite orders, each by more than any stated margin, and it's otherwise too close to tell if one is within that margin. Signs are counted likewise. A percentage is null where the mean size is within the margin. Agreement between methods doesn't show that they're right.", "quantities": [{"quantity": "the threshold at 0 K of dissociative attachment, with the electron on what is lost, in eV", "methods_and_checks": ["A threshold is the least energy that an electron has to bring for the parts at rest, with no barrier or resonance calculated, and a negative one means that the step gives out energy. Single points in PySCF, in a triple-zeta basis with diffuse functions (quadruple zeta for CCSD(T)), on ωB97X-D3(BJ) structures, with a shared spin–orbit shift and, unless the value is vertical, zero-point energy. A member may never have been made. Each ion has the lowest form that any start reached. Other isomers weren't searched for, and may lie lower. Thresholds of attachment aren't checked against measurements."], "members": [{"member": "e⁻ + InH → In + H⁻", "ωB97M-V": 1.72, "PBE0-D3(BJ)": 1.78, "r²SCAN-D4": 1.74, "B2GP-PLYP-D3(BJ)": 1.86, "CCSD(T)": 1.74}, {"member": "e⁻ + InH(NMe2) → In(NMe2) + H⁻", "ωB97M-V": 0.34, "PBE0-D3(BJ)": 0.47, "r²SCAN-D4": 0.51, "B2GP-PLYP-D3(BJ)": 0.42, "CCSD(T)": 0.31}, {"member": "e⁻ + InH(NMe2)2 → In(NMe2)2 + H⁻", "ωB97M-V": 2.26, "PBE0-D3(BJ)": 2.21, "r²SCAN-D4": 2.03, "B2GP-PLYP-D3(BJ)": 2.35, "CCSD(T)": 2.25}], "agreement": {"margin": 0.05, "all methods": {"on_each_member's_sign": {"agree": 3, "disagree": 0}, "on_each_pair's_order": {"agree": 3, "disagree": 0}}, "PBE0-D3(BJ) against ωB97M-V": {"on_each_member's_sign": {"agree": 3, "disagree": 0}, "on_each_pair's_order": {"agree": 3, "disagree": 0}, "mean_difference": 0.0467, "mean_absolute_difference_as_percent_of_the_mean_size": 5.6, "mean_absolute_difference_in_changes_between_members_as_percent_of_their_mean_size": 9.4}, "r²SCAN-D4 against ωB97M-V": {"on_each_member's_sign": {"agree": 3, "disagree": 0}, "on_each_pair's_order": {"agree": 3, "disagree": 0}, "mean_difference": -0.0133, "mean_absolute_difference_as_percent_of_the_mean_size": 9.7, "mean_absolute_difference_in_changes_between_members_as_percent_of_their_mean_size": 20.8}, "B2GP-PLYP-D3(BJ) against ωB97M-V": {"on_each_member's_sign": {"agree": 3, "disagree": 0}, "on_each_pair's_order": {"agree": 3, "disagree": 0}, "mean_difference": 0.103, "mean_absolute_difference_as_percent_of_the_mean_size": 7.2, "mean_absolute_difference_in_changes_between_members_as_percent_of_their_mean_size": 3.1}, "CCSD(T) against ωB97M-V": {"on_each_member's_sign": {"agree": 3, "disagree": 0}, "on_each_pair's_order": {"agree": 3, "disagree": 0}, "mean_difference": -0.00667, "mean_absolute_difference_as_percent_of_the_mean_size": 1.4, "mean_absolute_difference_in_changes_between_members_as_percent_of_their_mean_size": 2.6}}}, {"quantity": "the threshold at 0 K of dissociative ionisation, in eV", "methods_and_checks": ["A threshold is the least energy that an electron has to bring for the parts at rest, with no barrier or resonance calculated, and a negative one means that the step gives out energy. Single points in PySCF, in a triple-zeta basis with diffuse functions (quadruple zeta for CCSD(T)), on ωB97X-D3(BJ) structures, with a shared spin–orbit shift and, unless the value is vertical, zero-point energy. A member may never have been made. Each ion has the lowest form that any start reached. Other isomers weren't searched for, and may lie lower. The check that follows covers only the members that are marked as within it. On 16 measured thresholds of dissociative ionisation (of halomethanes, three hydrides and three carbonyls), ωB97M-V is off by a mean of 0.25 eV (2.1%), which passes the limit of 3% that was set beforehand, as do its trends."], "members": [{"member": "e⁻ + InH → In⁺ + H + 2 e⁻", "ωB97M-V": 8.24, "PBE0-D3(BJ)": 8.19, "r²SCAN-D4": 8.33, "B2GP-PLYP-D3(BJ)": 8.1, "CCSD(T)": 8.21}, {"member": "e⁻ + InH(NMe2) → In(NMe2)⁺ + H + 2 e⁻", "ωB97M-V": 7.96, "PBE0-D3(BJ)": 7.81, "r²SCAN-D4": 7.96, "B2GP-PLYP-D3(BJ)": 7.8, "CCSD(T)": 7.98}, {"member": "e⁻ + InH(NMe2)2 → In(NMe2)2⁺ + H + 2 e⁻", "note": "The methods disagree on the spin of In(NMe2)2⁺: the triplet is lower in r²SCAN-D4, by up to 0.07 eV. The relaxed In(NMe2)2⁺ is taken as the singlet in every method.", "ωB97M-V": 9.39, "PBE0-D3(BJ)": 9.2, "r²SCAN-D4": 9.26, "B2GP-PLYP-D3(BJ)": 9.18, "CCSD(T)": 9.35}], "agreement": {"margin": 0.05, "all methods": {"on_each_member's_sign": {"agree": 3, "disagree": 0}, "on_each_pair's_order": {"agree": 3, "disagree": 0}}, "PBE0-D3(BJ) against ωB97M-V": {"on_each_member's_sign": {"agree": 3, "disagree": 0}, "on_each_pair's_order": {"agree": 3, "disagree": 0}, "mean_difference": -0.13, "mean_absolute_difference_as_percent_of_the_mean_size": 1.5, "mean_absolute_difference_in_changes_between_members_as_percent_of_their_mean_size": 9.8}, "r²SCAN-D4 against ωB97M-V": {"on_each_member's_sign": {"agree": 3, "disagree": 0}, "on_each_pair's_order": {"agree": 3, "disagree": 0}, "mean_difference": -0.0133, "mean_absolute_difference_as_percent_of_the_mean_size": 0.9, "mean_absolute_difference_in_changes_between_members_as_percent_of_their_mean_size": 15.4}, "B2GP-PLYP-D3(BJ) against ωB97M-V": {"on_each_member's_sign": {"agree": 3, "disagree": 0}, "on_each_pair's_order": {"agree": 3, "disagree": 0}, "mean_difference": -0.17, "mean_absolute_difference_as_percent_of_the_mean_size": 2.0, "mean_absolute_difference_in_changes_between_members_as_percent_of_their_mean_size": 4.9}, "CCSD(T) against ωB97M-V": {"on_each_member's_sign": {"agree": 3, "disagree": 0}, "on_each_pair's_order": {"agree": 3, "disagree": 0}, "mean_difference": -0.0167, "mean_absolute_difference_as_percent_of_the_mean_size": 0.4, "mean_absolute_difference_in_changes_between_members_as_percent_of_their_mean_size": 4.2}}}, {"quantity": "the threshold at 0 K of dissociative attachment, with the electron on what remains, in eV", "methods_and_checks": ["A threshold is the least energy that an electron has to bring for the parts at rest, with no barrier or resonance calculated, and a negative one means that the step gives out energy. Single points in PySCF, in a triple-zeta basis with diffuse functions (quadruple zeta for CCSD(T)), on ωB97X-D3(BJ) structures, with a shared spin–orbit shift and, unless the value is vertical, zero-point energy. A member may never have been made. Each ion has the lowest form that any start reached. Other isomers weren't searched for, and may lie lower. Thresholds of attachment aren't checked against measurements."], "members": [{"member": "e⁻ + InH → In⁻ + H", "note": "One determinant may give only part of the spin–orbit lowering of the free In⁻, so thresholds that produce it may be too high.", "ωB97M-V": 2.24, "PBE0-D3(BJ)": 1.99, "r²SCAN-D4": 1.97, "B2GP-PLYP-D3(BJ)": 2.14, "CCSD(T)": 2.16}, {"member": "e⁻ + InH(NMe2) → In(NMe2)⁻ + H", "ωB97M-V": 0.99, "PBE0-D3(BJ)": 0.82, "r²SCAN-D4": 0.88, "B2GP-PLYP-D3(BJ)": 0.83, "CCSD(T)": 0.89}, {"member": "e⁻ + InH(NMe2)2 → In(NMe2)2⁻ + H", "ωB97M-V": 0.97, "PBE0-D3(BJ)": 0.88, "r²SCAN-D4": 0.82, "B2GP-PLYP-D3(BJ)": 0.86, "CCSD(T)": 0.92}], "agreement": {"margin": 0.05, "all methods": {"on_each_member's_sign": {"agree": 3, "disagree": 0}, "on_each_pair's_order": {"agree": 2, "disagree": 1}}, "PBE0-D3(BJ) against ωB97M-V": {"on_each_member's_sign": {"agree": 3, "disagree": 0}, "on_each_pair's_order": {"agree": 2, "disagree": 0, "too_close_to_tell": 1}, "mean_difference": -0.17, "mean_absolute_difference_as_percent_of_the_mean_size": 12.1, "mean_absolute_difference_in_changes_between_members_as_percent_of_their_mean_size": 12.6}, "r²SCAN-D4 against ωB97M-V": {"on_each_member's_sign": {"agree": 3, "disagree": 0}, "on_each_pair's_order": {"agree": 2, "disagree": 0, "too_close_to_tell": 1}, "mean_difference": -0.177, "mean_absolute_difference_as_percent_of_the_mean_size": 12.6, "mean_absolute_difference_in_changes_between_members_as_percent_of_their_mean_size": 12.6}, "B2GP-PLYP-D3(BJ) against ωB97M-V": {"on_each_member's_sign": {"agree": 3, "disagree": 0}, "on_each_pair's_order": {"agree": 2, "disagree": 0, "too_close_to_tell": 1}, "mean_difference": -0.123, "mean_absolute_difference_as_percent_of_the_mean_size": 8.8, "mean_absolute_difference_in_changes_between_members_as_percent_of_their_mean_size": 4.7}, "CCSD(T) against ωB97M-V": {"on_each_member's_sign": {"agree": 3, "disagree": 0}, "on_each_pair's_order": {"agree": 2, "disagree": 0, "too_close_to_tell": 1}, "mean_difference": -0.0767, "mean_absolute_difference_as_percent_of_the_mean_size": 5.5, "mean_absolute_difference_in_changes_between_members_as_percent_of_their_mean_size": 3.9}}}]}